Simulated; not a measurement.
{"formula": "K4GeSiSe6", "space_group": "P1", "property": "electric field gradients and quadrupole couplings", "method": {"name": "r²SCAN+rVV10", "program": "dft", "known_error": "In our tests on 74 crystals, 83 quadrupole couplings of various elements lay typically 10% from the measured ones, and within 25% four times in five, though small ones can be far off."}, "notes": ["The gradients are for atoms at rest. Vzz is the tensor's principal value of largest size. A coupling is the size of eQVzz/h, for the isotope's tabulated quadrupole moment Q (Stone, IAEA, INDC(NDS)-0833, 2021). A site's number counts its element's sites in the structure's order.", "The remaining notes are on the crystal's structure and ground state.", "The gap in r²SCAN+rVV10 is typically 20 to 30% too narrow, by our tests."], "caution": "Some of these results are doubtful; see the notes after them.", "values": {"sites": {"K1": {"Vzz_1e21_V_per_m2": 1.15, "asymmetry": 0.37, "Vzz_axis": "at 54° to its shortest bond (to Se)", "isotope": "39K", "quadrupole_coupling_size_MHz": 1.68, "highest_NQR_line_MHz": 0.86}, "K2": {"Vzz_1e21_V_per_m2": 1.02, "asymmetry": 0.56, "Vzz_axis": "at 57° to its shortest bond (to Se)", "isotope": "39K", "quadrupole_coupling_size_MHz": 1.48, "highest_NQR_line_MHz": 0.778}, "K3": {"Vzz_1e21_V_per_m2": -1.14, "asymmetry": 0.88, "Vzz_axis": "at 41° to its shortest bond (to Se)", "isotope": "39K", "quadrupole_coupling_size_MHz": 1.67, "highest_NQR_line_MHz": 0.934}, "K4": {"Vzz_1e21_V_per_m2": 1.2, "asymmetry": 0.96, "Vzz_axis": "at 58° to its shortest bond (to Se)", "isotope": "39K", "quadrupole_coupling_size_MHz": 1.75, "highest_NQR_line_MHz": 1.0}, "Ge": {"Vzz_1e21_V_per_m2": -7.8, "asymmetry": 0.79, "isotope": "73Ge", "quadrupole_coupling_size_MHz": 36.9, "highest_NQR_line_MHz": 5.83}, "Si": {"Vzz_1e21_V_per_m2": -2.95, "asymmetry": 0.91}, "Se1": {"Vzz_1e21_V_per_m2": 39.5, "asymmetry": 0.13}, "Se2": {"Vzz_1e21_V_per_m2": -31.1, "asymmetry": 0.53}, "Se3": {"Vzz_1e21_V_per_m2": 40.5, "asymmetry": 0.08}, "Se4": {"Vzz_1e21_V_per_m2": 30.5, "asymmetry": 0.11}, "Se5": {"Vzz_1e21_V_per_m2": -31.5, "asymmetry": 0.55}, "Se6": {"Vzz_1e21_V_per_m2": 29.7, "asymmetry": 0.18}}}, "structure": {"cell": {"a": 6.819, "b": 7.346, "c": 8.466, "alpha": 74.27, "beta": 71.91, "gamma": 66.48}, "sites": [["K", "1a", 0, 0, 0], ["K", "1a", 0.1943, 0.403, 0.2429], ["K", "1a", 0.4533, 0.7396, 0.4342], ["K", "1a", 0.7467, 0.6573, 0.8069], ["Ge", "1a", 0.4615, 0.2578, 0.8069], ["Si", "1a", 0.737, 0.1409, 0.4359], ["Se", "1a", 0.2574, 0.5869, 0.8374], ["Se", "1a", 0.383, 0.1537, 0.589], ["Se", "1a", 0.4722, 0.0112, 0.0419], ["Se", "1a", 0.7269, 0.378, 0.207], ["Se", "1a", 0.8265, 0.2395, 0.6412], ["Se", "1a", 0.9377, 0.8239, 0.4034]], "relaxed_in": "r²SCAN+rVV10", "starting_structure": "a calculated one from the Open Quantum Materials Database"}, "ground_state": {"method": "r²SCAN+rVV10", "program": "dft", "energy_above_hull_meV_per_atom": 1, "magnetic_order": "none"}, "notes_on_the_results": {"notes": ["Where the asymmetry is near 1, Vzz's sign and axis say little."]}, "run_times": {"this_property": ["r²SCAN+rVV10 single point with electric field gradients (12 atoms, 120 k-points): 32 s on 16 vCPUs (Intel Xeon)."]}}